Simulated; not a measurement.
{"formula": "CsCuPS4", "space_group": "I4/mcm", "property": "band gap", "method": {"name": "HSE06, without phonons or spin–orbit coupling", "program": "dft", "known_error": "In our tests on 44 magnetic insulators of 3d metals, HSE06 missed the measured gap, mostly an edge of absorption, by 0.7 eV on average, and was usually too wide."}, "notes": ["Whether the gap is direct is judged in the zone of the magnetic cell, which is twice as large as the crystal's primitive cell and folds its bands.", "The remaining notes are on the crystal's structure and ground state.", "r²SCAN+rVV10 can choose the wrong magnetic order, or give one to a crystal that really has none."], "values": {"band_gap_eV": 1.97, "gap_type": "indirect", "least_direct_gap_eV": 2.01, "sizes_of_the_largest_moments_within_atomic_spheres_μB": {"Cu": 0.46}}, "structure": {"cell": {"a": 8.513, "c": 11.994}, "sites": [["Cs", "4a", 0, 0, 0.25], ["Cu", "4d", 0, 0.5, 0], ["P", "4b", 0, 0.5, 0.25], ["S", "16l", 0.1304, 0.6304, 0.1404]], "relaxed_in": "r²SCAN+rVV10", "starting_structure": "a calculated one from the Open Quantum Materials Database"}, "ground_state": {"method": "r²SCAN+rVV10", "program": "dft", "energy_above_hull_meV_per_atom": 38, "band_gap_eV": 0.8, "magnetic_order": "antiferromagnetic"}, "run_times": {"this_property": ["HSE06 single point with band energies (28 atoms, 8 k-points, bands at 8 k-points, spin-polarised): 65 s on 32 vCPUs (AMD EPYC)."]}}